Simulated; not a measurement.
{"formula": "Ta", "space_group": "Im-3m", "property": "dilute substitutional solute", "of": {"solute": "Mg"}, "method": {"name": "r²SCAN supercell, relaxed in a fixed cell and corrected for its strain", "program": "dft", "known_error": "In pure non-magnetic metals, plain r²SCAN missed 22 measured heats of solution by 0.13 eV on average and up to 0.5, 32 changes of volume by 0.6 Å³ and up to 3.8, with transition metals' the worst, and 18 bindings with a vacancy by 0.07 eV and up to 0.2, and all three heats at saturation were 0.3 to 0.7 eV too high."}, "notes": ["One atom of Mg took the place of one of Ta in a supercell of 54 atoms that repeats every 9.9 Å, and the atoms were relaxed in the fixed cell.", "No site between the atoms was calculated. Each relaxation kept its starting symmetry, so a lower form with less would have been missed. Zero-point motion and the entropy of vibrations are left out.", "The values leave out spin–orbit coupling.", "The remaining notes are on the crystal's structure and ground state.", "A real form can lie above another if it is made at high pressure or temperature. DFT can also misrank two forms, as r²SCAN puts rutile above anatase, and hcp Co above bcc."], "caution": "The crystal's structure or ground state is in some doubt; see the notes after the results.", "values": {"replaces": "Ta", "heat_of_solution_from_its_element_eV": 1.14, "heat_of_solution_at_saturation_eV": 1.14, "change_of_volume_Å3_per_solute_atom": 1.6, "strongest_binding_with_a_neighbouring_vacancy_eV": 0.25}, "structure": {"cell": {"a": 3.305}, "sites": [["Ta", "2a", 0, 0, 0]], "relaxed_in": "r²SCAN", "starting_structure": "a measured one from the Crystallography Open Database"}, "ground_state": {"method": "r²SCAN", "program": "dft", "energy_above_hull_meV_per_atom": 9, "magnetic_order": "none"}, "notes_on_the_results": {"notes": ["Its heat of solution is 1.14 eV, counted from hcp Mg (space group P6_3/mmc). None of the compounds of Mg that were calculated would form first, so the heat at saturation is the same. The higher that is, the less dissolves.", "Relaxing moves the nearest atoms: 14 Ta by 0.05 Å outwards on average. By the cell's stress and the host's bulk modulus, each atom of Mg would swell the crystal by 1.6 Å³, or 9% of a mean atom's volume. No moment was put on the solute.", "Its binding energy with a vacancy of Ta at 3.30 Å is 0.25 eV, so they attract. There the Mg moves 0.13 Å away from the empty site. With other neighbours it is 0.23 eV for Ta at 2.86 Å. Each is counted from the solute and the vacancy in cells of their own, with every cell corrected for its strain.", "The remaining notes are on the crystal's structure and ground state.", "The crystal lies 9 meV per atom above another structure of this formula, a measured one (COD 2105715) in space group P-42_1m."]}, "run_times": {"this_property": ["Choice of a supercell: 4 s on 16 vCPUs (Intel Xeon).", "r²SCAN single point, 3 runs (1 atom, 6,912 k-points): 4 to 5 s each on 4 vCPUs (AMD EPYC), summing to 14 s.", "r²SCAN single point, 8 runs: from 24 s (53 atoms, 3×3×3 k-mesh, spin-polarised) to 75 s (53 atoms, 128 k-points) on 16 vCPUs (AMD EPYC), summing to 6.3 min.", "r²SCAN relaxation in a fixed cell, 8 runs (3×3×3 k-mesh): from 13 s (54 atoms, 3 steps) to 67 s (53 atoms, 7 steps) on 16 vCPUs (AMD EPYC), summing to 4.7 min.", "Together these used 3.0 vCPU-hours.", "Its runs, timed or not, include those on the perfect crystal, but not any shared ones behind its elements' energies and its competing phases."]}}